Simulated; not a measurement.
{"formula": "VCl2F", "space_group": "C2/m", "property": "effective masses", "method": {"name": "r²SCAN+U+rVV10 without spin–orbit coupling or phonons, as the bare bands' conductivity masses, averaged over each edge's carriers at 300 K", "program": "The DFT code and BoltzTraP2 26.3.1"}, "notes": ["The layers lie in the bc plane.", "A carrier's mass is the harmonic mean over directions.", "The distance to the next band is the least at one k-point, among the states within 0.1 eV of the edge.", "The masses are averaged over magnetic domains.", "The moments are held in their order, which a real crystal may have lost at 300 K. Another order, even of nearly the same energy, can halve or double a heavy mass.", "These masses can depend strongly on the U, and with the same U two codes differed by a quarter in one of our tests. Real carriers in such a crystal may hop as small polarons, which are left out.", "The remaining notes are on the crystal's structure and ground state.", "In our tests on five chlorides and bromides, the gap in r²SCAN with a U was up to 1.5 eV too narrow. We have tested no fluoride, whose gap may be several eV too narrow.", "r²SCAN+U+rVV10 can choose the wrong magnetic order, or give one to a crystal that really has none.", "With a U, an order of the d orbitals can distort a crystal far more than it really does."], "caution": "Some of these results are doubtful; see the notes after them.", "values": {"electron_mass_mₑ": 8.6, "electron_masses_by_direction_mₑ": {"along b": 5.5, "at 14° from c": 7.0, "at 14° from the normal to the bc plane": 48}, "electron_mass_within_layers_mₑ": 6.3, "electron_density_of_states_mass_mₑ": 7.9, "effective_density_of_conduction_states_at_300_K_per_cm3": 5.6e+20, "distance_to_the_next_conduction_band_of_its_spin_eV": 0.03, "hole_mass_mₑ": 12, "hole_masses_by_direction_mₑ": {"at 2° from the normal to the ab plane": 8.5, "along b": 11, "at 2° from a": 25}, "hole_mass_within_layers_mₑ": 9.7, "hole_density_of_states_mass_mₑ": 10, "effective_density_of_valence_states_at_300_K_per_cm3": 7.9e+20, "distance_to_the_next_valence_band_of_its_spin_eV": 0.01}, "structure": {"cell": {"a": 12.128, "b": 3.851, "c": 6.906, "beta": 105.18}, "sites": [["V", "4i", 0.4999, 0, 0.2523], ["Cl", "4i", 0.3581, 0, 0.4272], ["Cl", "4i", 0.3608, 0, 0.9285], ["F", "4i", 0, 0, 0.7471]], "relaxed_in": "r²SCAN+U+rVV10 (U = 1 eV on V)", "starting_structure": "a guess, made by putting other elements into another crystal's structure, and relaxing or resizing it with learned potentials"}, "ground_state": {"method": "r²SCAN+U+rVV10", "program": "dft", "energy_above_hull_meV_per_atom": 0, "magnetic_order": "antiferromagnetic"}, "notes_on_the_results": {"notes": ["HSE06 puts a band edge in another valley, so the masses may differ from these.", "The gap of these bands, 1.49 eV, is well under HSE06's, 2.71, but HSE06 can overstate the gaps of such compounds, so either may be the nearer.", "The magnetic cell is twice as large as the crystal's primitive cell. That folds the bands, so the next band can be the same one, brought from another wavevector.", "The remaining notes are on the crystal's structure and ground state.", "The crystal's relaxation began in space group C2/m with 4 atoms in the primitive cell, and didn't keep that symmetry."], "on_the_method": {"known_error": "We have no test on magnets or on bands as narrow as its electrons' and holes', whose masses depend strongly on the functional and the U, and whose real carriers often hop as small polarons."}}, "run_times": {"this_property": ["r²SCAN+U+rVV10 single point with band energies, 5 runs (16 atoms, 144 k-points, spin-polarised): from 21 s (bands at 1 k-point) to 84 s (bands at 320 k-points) on 16 vCPUs (Intel Xeon), summing to 4.6 min.", "BoltzTraP2, band interpolation and Boltzmann transport (16 atoms, 12 bands, 372 irreducible k-points): 5 s on 4 vCPUs (AMD EPYC).", "Together these used 74 vCPU-minutes."]}}